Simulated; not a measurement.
{"formula": "TaO2Br", "space_group": "Cmcm", "property": "Bader charges", "method": {"name": "r²SCAN+rVV10, with Bader's analysis of the density", "program": "our DFT code", "known_error": "In our tests on over 100 crystals, our DFT code's and VASP's mean charges of an element differed by 0.01 e in the median, and by about 0.3 e at most, in perchlorates, where our DFT code's match a calculation with all the electrons."}, "notes": ["A Bader charge is not an oxidation state: in a salt it's usually smaller, and in an alloy it also counts how the atoms share the space.", "Our own script averages the atoms' charges, and gives any maximum of the density on a bond between two like atoms of a non-metal or metalloid to those atoms.", "The values leave out spin–orbit coupling.", "The remaining notes are on the crystal's structure and ground state.", "The gap in r²SCAN+rVV10 is typically 20 to 30% too narrow, by our tests."], "structure": {"cell": {"a": 3.818, "b": 19.375, "c": 3.698}, "sites": [["Ta", "4c", 0, 0.0733, 0.25], ["O", "4c", 0, 0.5825, 0.25], ["O", "4c", 0, 0.967, 0.25], ["Br", "4c", 0, 0.821, 0.25]], "relaxed_in": "r²SCAN+rVV10", "starting_structure": "a calculated one from the Open Quantum Materials Database"}, "values": {"mean_charges_e": {"Ta": 2.94, "O": -1.2, "Br": -0.53}, "mean_basin_volumes_Å3": {"Ta": 9.6, "O": 13.0, "Br": 32.9}}, "ground_state": {"method": "r²SCAN+rVV10", "program": "our DFT code", "energy_above_hull_meV_per_atom": 0, "magnetic_order": "none"}, "run_times": {"this_property": ["Our DFT code, r²SCAN+rVV10 single point with Bader charges (8 atoms, 288 k-points): 18 s on 4 vCPUs (Intel Xeon)."]}}